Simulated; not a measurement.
{"formula": "In2AsP", "space_group": "P-4m2", "property": "point defect", "of": {"defect": "interstitial As"}, "method": {"name": "r²SCAN+rVV10 supercell at one k-point, searched from several starting structures in PBEsol, corrected for its size, and set against HSE06's band edges", "program": "VASP 6.6.1, with our DFT code for the band edges and the permittivity, and pydefect 0.10.1 for the correction", "known_error": "This sort of defect wasn't checked systematically, but donors' levels deeper than 0.1 eV were 0.4 eV from measured ones on average, and anion vacancies' 0.6 eV; formation energies were 0.5 eV off for Schottky and Frenkel pairs, nearly all in halides, and a like calculation of neutral oxygen vacancies was 0.8 eV off."}, "notes": ["Charges from +1 to −3 were calculated, in a supercell of 48 atoms whose images lie 11.2 Å apart. There, at one mean-value k-point, away from Γ, VASP relaxed 23 defect structures with PBEsol, and then, with r²SCAN+rVV10, the best at each charge that the defect held. A relaxation stops, often at its first step in the second functional, once it is predicted to gain under 4 meV more in the first or 8 meV in the second, and that gain is counted. One that runs out of steps may have up to 50 meV left. The size correction (after Kumagai and Oba) uses a static permittivity of 13.9 to 14.0 by axis.", "Each charge's spin was chosen in PBEsol, at a k-point that splits degenerate levels, so a higher one may be the true one. Only its likeliest places were calculated, so a lower one may have been missed. Only the nearest neighbours are listed, so longer bonds may be left out."], "caution": "Some of these results are doubtful; see the notes after them.", "values": {"host_band_gap_eV": 0.88, "stable_charges": [1, 0], "transition_levels": [{"charges": "+1/0", "above_valence_band_eV": 0.73, "below_conduction_band_eV": 0.15}], "formation_energy_with_fermi_level_at_valence_band_top_eV": {"+1": 2.14, "0": 2.88, "-1": 3.86}, "formation_energy_with_fermi_level_in_mid_gap_eV": 2.59, "growth_for_these_energies": {"favours_the_defect": "most", "chemical_potentials_from_elements_at_0_K_eV": {"As": -0.01}, "in_equilibrium_with": ["elemental P", "solid InAs from the Materials Project"]}, "opposite_growth": {"chemical_potentials_from_elements_at_0_K_eV": {"As": -0.72}, "in_equilibrium_with": ["elemental In", "solid InP from the Materials Project"], "adds_to_formation_energy_eV": 0.71}, "unpaired_electrons": {"+1": 0, "0": 1}}, "structure": {"cell": {"a": 4.231, "c": 5.98}, "sites": [["In", "2g", 0, 0.5, 0.2578], ["As", "1a", 0, 0, 0], ["P", "1c", 0.5, 0.5, 0.5]], "relaxed_in": "r²SCAN+rVV10", "starting_structure": "a calculated one from the Materials Project"}, "ground_state": {"method": "r²SCAN+rVV10", "program": "our DFT code", "energy_above_hull_meV_per_atom": 5, "magnetic_order": "none"}, "notes_on_the_results": {"notes": ["Aligned by the mean electrostatic potential, HSE06's valence-band top lies 0.18 eV below r²SCAN+rVV10's, and its conduction-band bottom 0.14 eV above r²SCAN+rVV10's, whose gap is 0.56 eV with the supercell's settings. Unless it is said below, a deep level stays put while those edges move, so its depth changes by that edge's shift.", "No negative state was found to be stable in the gap (though the crossing (0/−1) lies only 0.10 eV inside the conduction band).", "At a charge of 0, with one unpaired electron and 70% of the atoms' spin on one As and one P, it has 1 P at 2.29 Å and 2 In at 2.55 to 2.72 Å, and one P atom has moved 1.2 Å away from it. At a charge of +1, it has 2 As at 2.43 to 2.46 Å and 1 In at 2.52 Å, and one In atom has moved 1.0 Å away from it.", "These energies put the crystal 5 meV per atom above its competing phases of other formulas, which is within the functional's error, so it is taken as level with them, which narrows the chemical potentials' range or fixes them. From its element at 0 K, whatever else that would form, it costs 0.02 eV less.", "With the Fermi level at the valence-band top, the formation energy is 7.15 eV at a charge of −2 and 9.46 eV at −3. By these runs those charges are never stable, and in a larger cell the defect may not keep them.", "Another form of this crystal is 3 meV per atom lower, so this one may be unstable to a distortion that this supercell can't hold.", "The remaining notes are on the crystal's structure and ground state.", "At its size, the gap in r²SCAN+rVV10 is typically 20 to 40% too narrow, by our tests, and can be under half the real one."]}, "run_times": {"this_property": ["Our DFT code, r²SCAN single point, 2 runs (4 atoms): 4 s (96 k-points) and 6 s (392 k-points) on 4 vCPUs (AMD EPYC).", "Our DFT code, r²SCAN single point with band energies, 3 runs (4 atoms): from 6 s (216 k-points, bands at 3 k-points) to 10 s (216 k-points, bands at 123 k-points) on 4 vCPUs (AMD EPYC), summing to 22 s.", "Our DFT code, HSE06 single point (4 atoms, 245 k-points): 21 s on 16 vCPUs (AMD EPYC).", "Our DFT code, r²SCAN DFPT Γ-point phonons, permittivity and Born charges with their ground state (4 atoms, 392 k-points, further k-points of its own for the field's response): 32 s on 16 vCPUs (AMD EPYC).", "pydefect, finite-size charge corrections, 25 runs: 2 s each on 4 vCPUs, summing to 50 s.", "Its runs, timed or not, include those on the perfect crystal, and any on an element, but not those behind its hull of competing phases."]}}